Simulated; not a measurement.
{"formula": "V2Mn", "space_group": "Cmcm", "property": "orbital make-up of the electronic states", "method": {"name": "r²SCAN, with Löwdin's projections of the states", "program": "our DFT code", "known_error": "In our tests on 61 crystals, our DFT code and VASP agreed within 0.05 eV on a centre and 1 point on a share nine times in ten, but another choice of orbitals often changes a share by 10 to 60% of itself, and typically moves a centre by 0.1 eV, or by 0.3 for an early metal's d and 0.7 for a metal's p."}, "notes": ["Our DFT code projects the states on free atoms' orbitals, made orthogonal by Löwdin's method, and our own script averages over energy, so counts and shares are approximate.", "A shell's centre is the mean energy of the middle 80% of its filled states, over all its element's atoms, and its marks are the means around their 10% and 90% points. Its count includes its share of the bonds, so a formally empty shell has one too.", "Energies are from the Fermi level, and states are counted down to −12 eV, or −17 for V 3d. A shell may have gaps between its marks, so its centre is a mean and needn't be a level. Weight in a distant band can pull a mark far out, and the centre too.", "Densities of states are of both spins, and are converged to about 5%, except beside narrow peaks and in dips. Those at the Fermi level are averaged over about 0.1 eV, so beside a steep edge they take in its tail.", "The rest of the states lies in shells that aren't named, such as most elements' outer s, or in no orbital, as between the atoms. Most metals' empty p shells aren't projected on, so their neighbours' counts and shares take in part of that weight.", "The remaining notes are on the crystal's structure and ground state.", "r²SCAN can give a metal moments that are too large, or that the real one lacks, and can choose the wrong order."], "structure": {"cell": {"a": 2.92, "b": 12.689, "c": 4.078}, "sites": [["V", "4c", 0, 0.0818, 0.25], ["V", "4c", 0, 0.7525, 0.25], ["Mn", "4c", 0, 0.4185, 0.25]], "relaxed_in": "r²SCAN", "starting_structure": "a calculated one from the Alexandria database"}, "values": {"filled_shells": {"V 3d": {"electrons_per_atom": 4.0, "centre_eV": -1.79, "lower_mark_eV": -3.5, "upper_mark_eV": -0.5}, "Mn 3d": {"electrons_per_atom": 5.9, "centre_eV": -2.23, "lower_mark_eV": -3.6, "upper_mark_eV": -0.9}}, "states_at_the_fermi_level_per_eV_per_atom": 0.51, "mean_states_per_eV_per_atom_in_ranges_from_the_fermi_level": {"−1.5 to 0 eV": 1.25, "−0.3 to 0 eV": 0.6, "0 to 0.3 eV": 0.45, "0 to 1.5 eV": 0.98}, "shares_at_the_fermi_level_percent": {"V 3d": 61, "Mn 3d": 19, "the rest": 20}, "states_at_the_fermi_level_per_eV_per_atom_of_its_element": {"V 3d": 0.47, "Mn 3d": 0.29}}, "ground_state": {"method": "r²SCAN", "program": "our DFT code", "energy_above_hull_meV_per_atom": 14, "magnetic_order": "ferrimagnetic", "kind_of_order_is_decided_in_this_method": false}, "notes_on_the_results": {"notes": ["Within 1.5 eV of the Fermi level the density of states, per eV and atom and averaged over about 0.1 eV, is highest (1.71) at the upper end of that range. Within 1.5 eV of the Fermi level it is lowest (0.44) at +0.15 eV."]}, "run_times": {"this_property": ["Our DFT code, r²SCAN single point with density of states (6 atoms, 1,296 k-points, 8,464-point k-mesh for the density of states, spin-polarised): 71 s on 16 vCPUs (Intel Xeon)."]}}